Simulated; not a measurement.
{"formula": "Sr2AcUO6", "space_group": "P2_1/c", "property": "band gap", "method": {"name": "HSE06, without phonons or spin–orbit coupling", "program": "dft", "known_error": "We have no test on such magnets, and in our tests on four magnetic dioxides of actinides HSE06 missed the measured gap by 0.3 eV on average."}, "notes": ["Spin–orbit coupling, which is left out, splits a partly filled f shell, and may change this gap markedly.", "Coordinates of k are in the reciprocal axes of the conventional cell.", "The remaining notes are on the crystal's structure and ground state.", "The ground state's moments on uranium are the spins alone, without the orbital moments that spin–orbit coupling brings. The real moments on uranium, and their order, may be quite different, or they may vanish.", "r²SCAN+U can choose the wrong magnetic order, or give one to a crystal that really has none."], "caution": "The crystal's structure or ground state is in some doubt; see the notes after the results.", "structure": {"cell": {"a": 6.087, "b": 6.327, "c": 10.687, "beta": 124.75}, "sites": [["Sr", "4e", 0.2566, 0.048, 0.7434], ["Ac", "2a", 0, 0, 0], ["U", "2d", 0.5, 0, 0.5], ["O", "4e", 0.149, 0.0655, 0.2708], ["O", "4e", 0.264, 0.6764, 0.0537], ["O", "4e", 0.4018, 0.2183, 0.0773]], "relaxed_in": "r²SCAN+U (U = 1 eV on uranium)", "starting_structure": "a calculated one from the Alexandria database"}, "values": {"band_gap_eV": 3.96, "gap_type": "direct", "valence_top_at": "zone-boundary point k = (0, 0.5, 0.5)", "conduction_bottom_at": "zone-boundary point k = (0, 0.5, 0.5)", "least_direct_gap_eV": 3.96, "band_gap_with_spin_orbit_eV": null, "sizes_of_the_largest_moments_within_atomic_spheres_μB": {"U": 0.88}}, "ground_state": {"method": "r²SCAN+U", "program": "dft", "energy_above_hull_meV_per_atom": 21, "band_gap_eV": 2.71, "band_gap_with_spin_orbit_eV": 2.46, "magnetic_order": "ferromagnetic", "kind_of_order_is_decided_in_this_method": false}, "notes_on_the_results": {"notes": ["Both edges belong to the majority spin.", "The valence bands are as high at Γ, to within 0.01 eV.", "HSE06 with spin–orbit coupling isn't set up here for magnets. The change that the coupling makes in r²SCAN+U would leave a gap of 3.71 eV, but what it does to this partly filled shell there needn't hold in HSE06.", "The remaining notes are on the crystal's structure and ground state.", "The magnetic order is undecided, since the lowest states are too close to rank with confidence.", "The gap depends on the order: in r²SCAN+U and on the same k-points, another state, with opposed spins and no net moment, has a gap that is 0.11 eV wider."]}, "run_times": {"this_property": ["HSE06 single point with band energies, 2 runs (20 atoms, 24 k-points, bands at 4 k-points, spin-polarised): 4.4 to 6.1 min each on 32 vCPUs.", "PBEsol+U single point, 2 runs (20 atoms, 8 k-points, spin-polarised): 28 to 36 s each on 4 vCPUs (Intel Xeon).", "PBEsol+U search for the lowest filling of the orbitals (20 atoms, 8 k-points, spin-polarised, light settings): 2.4 min on 4 vCPUs (Intel Xeon).", "Together these used 5.8 vCPU-hours."]}}